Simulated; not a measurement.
{"formula": "Ba2LuInSe5", "space_group": "Cmc2_1", "property": "large polarons", "method": {"name": "r²SCAN+rVV10, by Fröhlich's model and Feynman's solution of it, from the band masses, the Born charges and the vibrations at Γ, with the response to a field in r²SCAN", "program": "dft", "known_error": "In our tests on six simple semiconductors and halides, the electrons' coupling lay within 20% of the value that follows from measurements in five (listed by Devreese, arXiv:cond-mat/0004497) and was half of it in CuCl (whose measured phonon we took from memory), and holes, edges of d or f bands and compounds of Pb, Bi or Po weren't tested."}, "notes": ["Spin–orbit coupling is left out. Where an edge is made of the levels of In or Se, other than s levels, it can change that carrier's mass severalfold, and the other values change with the mass.", "Masses are in electron masses, at the polar phonons' energy from each band edge, and α is the Fröhlich coupling. The model leaves out short-range forces, which can trap a carrier whatever its α.", "The remaining notes are on the crystal's structure and ground state.", "The gap in r²SCAN+rVV10 is typically 20 to 30% too narrow, by our tests."], "values": {"electron_frohlich_coupling": 1.15, "electron_polaron_binding_meV": 25, "electron_polaron_mass_m_e": 0.31, "hole_frohlich_coupling": 2.12, "hole_polaron_binding_meV": 46, "hole_polaron_mass_m_e": 1.4, "mean_longitudinal_polar_phonon_meV": 21}, "structure": {"cell": {"a": 4.232, "b": 18.725, "c": 13.304}, "sites": [["Ba", "4a", 0, 0.1179, 0], ["Ba", "4a", 0, 0.1337, 0.3692], ["Lu", "4a", 0, 0.211, 0.664], ["In", "4a", 0, 0.4477, 0.2447], ["Se", "4a", 0, 0.052, 0.6304], ["Se", "4a", 0, 0.291, 0.0274], ["Se", "4a", 0, 0.3116, 0.31], ["Se", "4a", 0, 0.3547, 0.6816], ["Se", "4a", 0, 0.4949, 0.9159]], "relaxed_in": "r²SCAN+rVV10", "starting_structure": "a calculated one from the Open Quantum Materials Database"}, "ground_state": {"method": "r²SCAN+rVV10", "program": "dft", "energy_above_hull_meV_per_atom": 0, "magnetic_order": "none"}, "notes_on_the_results": {"notes": ["ε∞ is 6.10 and ε₀ is 13.0, and 1/ε∞ − 1/ε₀, as a mean over directions, is 0.0871. The longitudinal polar modes that screen most lie between 14 and 27 meV.", "Electrons, at Γ: the conductivity mass is 0.25, and α uses ⟨√m⟩² = 0.26. Summed over the polar modes, α is 1.15, and with a mean phonon of 21 meV the length √(ħ/2mω) is 26.4 Å. The polaron is bound by 24.6 meV, and its mass is 0.31.", "Holes, at Γ: the conductivity mass is 0.76, and α uses ⟨√m⟩² = 0.91. Summed over the polar modes, α is 2.12, and with a mean phonon of 21 meV the length √(ħ/2mω) is 14.1 Å. The polaron is bound by 46.2 meV, and its mass is 1.4. With the band's anisotropy, the coupling adds to the polaron's mass, to first order, as α = 3.01 would in a round band. By direction and band, the masses run from about 0.22 to 2.4 or more, so one mass stands for them only roughly. The band is no ellipsoid, and by a rough estimate its warping could change the polaron's mass by a tenth to a fifth.", "Each band within 0.12 eV of an edge is calculated out to 0.4 Å⁻¹ from it, and interpolated smoothly between the calculated directions. The conductivity mass is from the carriers' mean squared speed in those bands, by Boltzmann's weights. Their kT is set to two fifths of the phonons' energy, so that a parabolic band's current would be carried at that energy.", "For the coupling and the range of masses, a band is taken as a parabola in each direction, which understates α and the polaron's mass where it flattens further out. Where it doesn't reach the phonons' energy, the parabola is fitted where it comes nearest to that, and is rough. In the coupling, a split-off band counts by its Boltzmann factor at 300 K, or is left out if it's over 0.04 eV away and flat in some direction. A polaron's mass is the conductivity mass times the factor that Feynman's whole solution gives for the ellipsoid that best fits its band."]}, "run_times": {"this_property": ["r²SCAN+rVV10 finite-difference Γ-point phonons with their ground state (18 atoms, 40 k-points): 9.1 min on 16 vCPUs (Intel Xeon).", "r²SCAN DFPT permittivity and Born charges with their ground state (18 atoms, 40 k-points, further k-points of its own for the field's response): 2.2 min on 16 vCPUs (Intel Xeon).", "r²SCAN+rVV10 single point with band energies (18 atoms, 20 k-points, bands at 56 k-points): 21 s on 16 vCPUs (AMD EPYC).", "Together these used 3.1 vCPU-hours."]}}